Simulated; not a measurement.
{"material": "amorphous SiO₂/largely crystalline HfO₂ with an oxide layer of 75% P and 25% Y", "family": "dipole layers between amorphous silica and largely crystalline hafnia", "design": {"dopant": "P", "codopant": "Y", "share": 25}, "added_cations_1e14_per_cm2": {"P": 5.44, "Y": 1.81}, "method": "Learned potentials made this structure. NEP89 quenched the two films, and PET-MAD relaxed them, and then, with every mass set to 25 u, melted the middle of the stack at 5000 K, held it at 3200 K for 4.5 ps, cooled it to 1400 K in 9 ps and then to 100 K, and relaxed it. r²SCAN at 500 eV (PAW, Γ point, dipole correction) then relaxed it for up to 12 steps, towards 0.12 eV/Å. Atoms tagged 0 stayed where the potentials put them, and those tagged 2 moved as one body. The undoped stacks' and crystalline oxides' values were calculated beforehand in the DFT code, with the same PAW files. A threshold shift is the vacuum step of a blank, which is the same stack with a layer of HfO₂, less this stack's. Each film's order is measured by the strongest Bragg peak of its outermost 12 cations, which is 1 in a perfect crystal. With only that many atoms, even a glass has a sizeable peak by chance. They are mostly atoms that are held during the melt, so either film can be less ordered nearer the layer. A cell counts only if a chain of bonds to oxygen joins the silica to the hafnia. By our own rule, a bond is within 1.25 times the sum of two covalent radii, or 3.1 Å for Ag, Cd, Hg, Tl, Pb, Bi and Po. This test wasn't applied to the blank's cells, or to those of the check against measurements. In trials with P alone, no chain of bonds joined the silica to the hafnia in 3 of 16 cells. The shift of such a cell is that of two separate faces with the oxide between them, and not of a bonded gate stack.", "check_against_measurements": "This method missed its check: for six elements, differences between mean shifts were 0.32 V off, where 0.25 was allowed and predicting no change gives 0.44. That supports a large change's direction, and not its size. The other quantities are unchecked. No measured shift was compared for P. Measured with Y alone, in other stacks: −0.14 V for 0.1 nm of its oxide, and −0.22 V for 0.7 nm (Zheng et al., IEEE Transactions on Electron Devices, 2022).", "limits": "There is no silicon channel, gate metal or fixed charge, and the layer was put at the interface by hand. The potentials have no explicit long-range electrostatics. PET-MAD's energies favour large dipoles more than r²SCAN's do, so it probably exaggerates differences between layers. The slab's free faces can set its gap. The melt's height is fixed by an assumed volume for each oxide, which the added thickness mostly repeats.", "zero_of_the_shifts": "The blank only adds HfO₂ to HfO₂, which should shift nothing, yet its vacuum step lies 0.26 ± 0.05 V from that of the stack with no layer, for an unknown cause. So the zero of these shifts is unsure by about that much, and those from the blank were mostly more negative than the measured ones.", "threshold_shift_of_all_cells_V": {"mean": -0.42, "standard_error": 0.111, "cells": 114, "mean_from_the_stack_with_no_layer": -0.139}, "r2SCAN": {"vacuum_step_hafnia_less_silica_eV": -0.734, "slab_gap_eV": 4.382, "highest_filled_state_shares": {"O": 0.94, "Si": 0.0, "Hf": 0.06, "P": 0.0, "Y": 0.0}, "lowest_empty_state_shares": {"O": 0.39, "Si": 0.0, "Hf": 0.61, "P": 0.0, "Y": 0.0}, "threshold_shift_V": -0.91, "largest_force_left_eV_per_angstrom": 4.575, "dopants": {"P": {"effective_coordination_number": 3.87, "oxygen_bond_angstrom": 1.536, "share_of_its_oxygens_on_Si": 0.13, "share_of_its_oxygens_on_Hf": 0.57}, "Y": {"effective_coordination_number": 5.26, "oxygen_bond_angstrom": 2.24, "share_of_its_oxygens_on_Si": 0.18, "share_of_its_oxygens_on_Hf": 0.36}}, "strongest_Bragg_peak_of_the_outermost": {"Hf": 1.0, "Si": 0.64}, "fewest_bonds_to_cut_to_part_the_films": 5, "Si_O_Si_bridges": 46, "oxygens_on_one_Si": 4, "O_O_bonds": 0}, "structure_from_the_learned_potentials": {"cell_angstrom": [10.5, 10.5, 30.0], "elements": "O Si Si O O Si Si O O Si O O Si O O O O O Si O O O O O O O O O Si O O Si O O O Si Si O O O Si O O O Si O O Si O O Si Si Si O Si O O O O Si O O Si Si Si O Si Si O O O O O O Hf O Hf Hf O O O O Hf Hf O Hf O O O O O O Hf Hf O O Hf Hf O O Hf O O Hf Hf O O O O Hf Hf O O Hf O O Hf O O O O O Hf O O Hf O Hf O Hf O O O O Hf O O O Hf O O O O Hf P O O O P P O O P O O P O O O O O P O O O O Y O O Y", "tags": "01110100000101101000111101010101000000001111011110100011100101011101100111221122212122111222121122112212222111121121112212121211122222121122112111111111111111111111111111", "positions_angstrom": [[0.079, 10.281, 7.71], [7.849, 3.379, 12.11], [6.979, 5.759, 10.388], [0.696, 3.432, 9.816], [1.404, 2.57, 7.506], [5.943, 3.699, 8.697], [5.028, 10.358, 7.075], [2.867, 2.865, 5.396], [10.083, 4.404, 7.73], [9.795, 4.608, 6.119], [2.537, 8.238, 8.479], [7.696, 4.431, 10.884], [1.362, 2.436, 5.885], [0.805, 9.752, 12.921], [4.821, 0.525, 11.053], [9.0, 10.304, 5.551], [7.948, 6.993, 10.166], [5.268, 10.115, 8.654], [1.043, 3.939, 8.306], [8.203, 4.44, 5.767], [8.729, 9.191, 9.259], [5.764, 6.222, 11.338], [1.264, 2.029, 11.88], [9.102, 8.689, 11.859], [4.459, 1.349, 6.771], [7.162, 7.767, 17.106], [0.972, 0.906, 5.495], [4.461, 8.306, 10.357], [0.024, 10.211, 6.073], [1.746, 4.575, 12.192], [4.045, 9.175, 6.542], [5.108, 2.101, 11.332], [6.815, 3.069, 7.55], [0.403, 8.743, 5.552], [2.076, 5.134, 7.911], [9.358, 0.05, 8.763], [3.682, 5.298, 8.133], [0.218, 3.483, 5.358], [10.279, 6.094, 5.669], [7.656, 1.917, 5.432], [4.326, 6.754, 10.821], [0.644, 7.102, 12.448], [8.503, 2.474, 14.921], [3.811, 2.805, 11.977], [0.621, 7.326, 6.292], [3.938, 5.577, 9.693], [6.532, 2.397, 12.068], [5.298, 9.697, 10.229], [6.742, 9.331, 10.851], [2.228, 7.192, 6.081], [0.248, 8.633, 11.963], [4.264, 2.882, 6.242], [7.805, 0.562, 6.296], [8.265, 0.832, 7.841], [0.038, 2.282, 10.816], [5.336, 2.784, 9.808], [6.379, 5.211, 8.927], [6.435, 10.212, 6.292], [4.238, 3.925, 7.5], [1.678, 6.118, 11.705], [4.31, 6.599, 7.38], [1.322, 6.311, 10.092], [3.308, 7.849, 7.09], [2.305, 3.094, 12.584], [1.152, 7.695, 9.202], [9.963, 1.031, 9.931], [7.058, 3.302, 5.98], [8.128, 8.548, 10.602], [3.191, 6.69, 11.93], [5.545, 3.432, 5.363], [0.199, 7.421, 7.876], [9.268, 2.691, 11.765], [9.68, 7.143, 21.01], [1.631, 7.357, 20.348], [4.225, 3.714, 23.116], [0.343, 3.717, 24.591], [5.814, 9.182, 20.465], [3.24, 0.366, 19.316], [5.64, 5.469, 22.633], [3.11, 5.464, 22.828], [2.784, 0.213, 24.639], [6.866, 7.461, 20.178], [6.888, 1.963, 24.217], [0.529, 5.672, 20.523], [8.362, 5.465, 22.829], [6.889, 8.963, 24.217], [1.682, 0.0, 20.57], [2.171, 2.265, 19.593], [7.169, 2.501, 18.573], [8.034, 7.213, 24.64], [5.594, 3.717, 24.588], [5.637, 1.967, 22.631], [3.322, 7.059, 19.155], [1.64, 8.962, 24.218], [9.645, 3.217, 17.49], [10.002, 3.653, 20.794], [1.639, 5.463, 24.219], [4.226, 7.215, 23.118], [9.506, 4.879, 15.244], [4.432, 0.439, 20.986], [1.639, 1.964, 24.216], [0.343, 0.217, 24.59], [4.423, 6.955, 20.976], [9.476, 3.714, 23.117], [9.475, 7.216, 23.117], [0.342, 7.219, 24.593], [0.388, 1.968, 22.633], [9.778, 5.552, 18.888], [9.727, 0.215, 21.102], [8.376, 7.241, 18.697], [5.862, 5.498, 20.47], [3.112, 8.963, 22.829], [10.112, 7.429, 17.149], [8.46, 3.877, 19.311], [8.034, 0.213, 24.639], [1.956, 5.023, 19.204], [0.514, 1.677, 20.586], [4.484, 3.735, 20.88], [2.784, 7.211, 24.641], [3.111, 1.966, 22.827], [4.625, 1.932, 18.901], [8.361, 8.965, 22.828], [7.149, 2.177, 16.607], [2.785, 3.713, 24.642], [3.555, 0.079, 17.227], [9.475, 0.215, 23.115], [6.927, 0.287, 20.637], [5.966, 1.993, 20.477], [7.131, 3.713, 20.853], [4.224, 0.215, 23.116], [5.592, 0.218, 24.589], [0.39, 5.469, 22.634], [8.361, 1.965, 22.827], [5.592, 7.218, 24.592], [0.193, 8.993, 20.397], [0.389, 8.968, 22.633], [3.87, 8.972, 19.589], [9.116, 8.911, 19.228], [6.89, 5.463, 24.218], [5.64, 8.967, 22.634], [7.281, 5.384, 18.931], [8.678, 0.912, 16.919], [8.035, 3.713, 24.641], [3.473, 3.64, 18.904], [4.481, 0.092, 16.024], [1.114, 9.18, 18.412], [4.547, 5.375, 18.904], [2.262, 2.779, 14.21], [8.326, 4.003, 14.927], [9.958, 1.663, 17.34], [1.17, 8.978, 15.907], [5.49, 1.257, 16.051], [0.949, 8.238, 17.209], [3.678, 0.099, 14.747], [0.729, 8.761, 10.353], [5.847, 8.508, 17.338], [7.18, 4.145, 15.961], [4.352, 4.06, 14.87], [10.224, 1.277, 18.788], [2.808, 3.422, 16.835], [0.582, 1.42, 16.37], [2.969, 3.925, 15.343], [7.853, 4.324, 13.437], [1.951, 5.054, 15.234], [5.436, 9.304, 16.0], [4.698, 7.582, 17.615], [1.479, 0.238, 14.714], [6.086, 9.589, 18.393], [1.986, 7.077, 17.422], [0.517, 5.226, 16.892]]}, "structure_after_r2SCAN": {"cell_angstrom": [10.5, 10.5, 30.0], "elements": "O Si Si O O Si Si O O Si O O Si O O O O O Si O O O O O O O O O Si O O Si O O O Si Si O O O Si O O O Si O O Si O O Si Si Si O Si O O O O Si O O Si Si Si O Si Si O O O O O O Hf O Hf Hf O O O O Hf Hf O Hf O O O O O O Hf Hf O O Hf Hf O O Hf O O Hf Hf O O O O Hf Hf O O Hf O O Hf O O O O O Hf O O Hf O Hf O Hf O O O O Hf O O O Hf O O O O Hf P O O O P P O O P O O P O O O O O P O O O O Y O O Y", "tags": "01110100000101101000111101010101000000001111011110100011100101011101100111221122212122111222121122112212222111121121112212121211122222121122112111111111111111111111111111", "positions_angstrom": [[0.079, 10.281, 7.71], [7.719, 3.266, 12.09], [6.919, 5.747, 10.216], [0.723, 3.432, 9.796], [1.404, 2.57, 7.506], [6.514, 3.64, 9.039], [5.028, 10.358, 7.075], [2.867, 2.865, 5.396], [10.083, 4.404, 7.73], [9.795, 4.608, 6.119], [2.537, 8.238, 8.479], [7.307, 4.068, 10.413], [1.362, 2.436, 5.885], [0.72, 9.879, 12.662], [4.822, 0.434, 11.035], [9.0, 10.304, 5.551], [8.081, 6.817, 10.134], [5.268, 10.115, 8.654], [1.043, 3.939, 8.306], [8.203, 4.44, 5.767], [8.724, 9.17, 9.24], [5.806, 6.258, 11.245], [1.127, 2.011, 11.838], [9.061, 8.543, 11.829], [4.459, 1.349, 6.771], [7.088, 7.542, 16.399], [0.972, 0.906, 5.495], [4.369, 8.297, 10.372], [0.024, 10.211, 6.073], [1.665, 4.569, 12.104], [4.045, 9.175, 6.542], [5.052, 2.038, 11.114], [6.815, 3.069, 7.55], [0.403, 8.743, 5.552], [2.076, 5.134, 7.911], [9.358, 0.05, 8.763], [3.682, 5.298, 8.133], [0.218, 3.483, 5.358], [10.279, 6.094, 5.669], [7.656, 1.917, 5.432], [4.314, 6.733, 10.798], [0.716, 7.153, 12.454], [8.087, 2.972, 13.631], [3.677, 2.782, 11.549], [0.621, 7.326, 6.292], [3.894, 5.596, 9.702], [6.377, 2.342, 12.05], [5.28, 9.628, 10.196], [6.716, 9.132, 10.774], [2.228, 7.192, 6.081], [0.207, 8.623, 11.884], [4.264, 2.882, 6.242], [7.805, 0.562, 6.296], [8.265, 0.832, 7.841], [-0.011, 2.305, 10.717], [5.419, 2.64, 9.638], [6.307, 5.308, 8.762], [6.435, 10.212, 6.292], [4.238, 3.925, 7.5], [1.697, 6.133, 11.682], [4.31, 6.599, 7.38], [1.323, 6.326, 10.088], [3.308, 7.849, 7.09], [2.278, 3.082, 12.319], [1.161, 7.684, 9.174], [9.945, 0.997, 9.932], [7.058, 3.302, 5.98], [8.137, 8.422, 10.539], [3.226, 6.614, 11.96], [5.545, 3.432, 5.363], [0.199, 7.421, 7.876], [9.163, 2.886, 11.429], [9.52, 6.952, 20.196], [1.483, 7.209, 19.523], [4.073, 3.529, 22.326], [0.191, 3.532, 23.801], [5.588, 8.965, 19.689], [3.034, 0.168, 18.502], [5.488, 5.284, 21.843], [2.958, 5.279, 22.038], [2.633, 0.028, 23.849], [6.723, 7.28, 19.456], [6.736, 1.778, 23.427], [0.418, 5.512, 19.753], [8.21, 5.28, 22.039], [6.737, 8.778, 23.427], [1.517, -0.099, 19.83], [1.902, 2.068, 18.641], [6.977, 2.463, 17.574], [7.882, 7.028, 23.85], [5.442, 3.532, 23.798], [5.486, 1.782, 21.841], [3.212, 6.847, 18.339], [1.488, 8.777, 23.428], [9.42, 3.352, 16.382], [9.857, 3.53, 20.062], [1.487, 5.278, 23.429], [4.074, 7.03, 22.328], [9.351, 5.22, 14.46], [4.24, 0.185, 20.209], [1.487, 1.778, 23.427], [0.191, 0.032, 23.8], [4.303, 6.826, 20.172], [9.324, 3.529, 22.327], [9.323, 7.031, 22.327], [0.191, 7.034, 23.803], [0.236, 1.783, 21.843], [9.686, 5.39, 18.123], [9.573, 0.082, 20.287], [8.282, 7.096, 18.068], [5.763, 5.324, 19.7], [2.96, 8.778, 22.039], [9.988, 7.448, 16.463], [8.355, 3.658, 18.524], [7.883, 0.028, 23.849], [1.863, 4.888, 18.409], [0.313, 1.552, 19.788], [4.329, 3.535, 20.135], [2.632, 7.026, 23.851], [2.959, 1.781, 22.038], [4.454, 1.681, 18.207], [8.209, 8.78, 22.038], [6.978, 2.336, 15.671], [2.633, 3.528, 23.852], [3.468, -0.041, 16.28], [9.323, 0.03, 22.325], [6.752, 0.062, 19.853], [5.8, 1.737, 19.749], [7.003, 3.439, 20.009], [4.072, 0.03, 22.326], [5.441, 0.034, 23.799], [0.238, 5.284, 21.844], [8.209, 1.78, 22.037], [5.44, 7.032, 23.802], [0.079, 8.848, 19.656], [0.238, 8.782, 21.843], [3.68, 8.789, 18.709], [9.0, 8.801, 18.506], [6.738, 5.278, 23.428], [5.488, 8.782, 21.844], [7.219, 5.22, 18.239], [8.599, 1.121, 15.771], [7.883, 3.528, 23.851], [3.366, 3.439, 18.254], [4.52, -0.08, 15.168], [0.974, 9.247, 17.679], [4.468, 5.183, 18.17], [2.39, 2.695, 13.917], [8.061, 4.525, 14.163], [9.762, 1.826, 16.516], [1.034, 8.988, 15.206], [5.53, 1.088, 15.243], [0.811, 8.263, 16.5], [3.812, -0.086, 13.84], [0.661, 8.741, 10.287], [5.764, 8.275, 16.569], [7.028, 4.422, 15.272], [4.34, 4.23, 14.107], [9.607, 1.679, 18.06], [3.368, 3.168, 16.204], [0.573, 1.436, 15.932], [3.148, 3.862, 14.864], [7.591, 4.931, 12.689], [2.048, 4.879, 15.044], [5.433, 9.113, 15.228], [4.601, 7.349, 16.778], [1.678, 0.318, 14.295], [5.953, 9.343, 17.641], [1.845, 7.111, 16.707], [0.297, 5.336, 16.16]]}, "notes_on_the_results": {"note": "This is one small cell. Its step scatters from cell to cell by 0.6 to 1.2 V, depending on the layer, so only the mean of many is a prediction. A state's shares are as the DFT code divides it among the atoms, and another division would give other shares. In 26 of the 114 cells in the mean, cutting 3 bonds or fewer would part the two films. The other 88 have a mean shift of −0.44 ± 0.13 V."}, "run_times": ["melt and quench of 2 cells with the learned potential PET-MAD, 64 runs (170 atoms): 2,610 to 5,539 s each on 4 vCPUs (AMD EPYC, Intel Xeon).", "r²SCAN relaxation, 128 runs (170 atoms): 126 to 662 s each on 16 vCPUs (AMD EPYC, Intel Xeon).", "HSE06 single point, 3 runs (170 atoms): 481 to 887 s each on 16 vCPUs (AMD EPYC, Intel Xeon)."]}